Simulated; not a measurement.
{"formula": "MgCN2", "space_group": "R-3m", "property": "point defect", "of": {"defect": "N vacancy"}, "method": {"name": "HSE06 supercell at one k-point, with the atoms held where r²SCAN left them after a search in PBEsol, and corrected for its size", "program": "VASP 6.6.1, with our DFT code for the band gap and the permittivities, and pydefect 0.10.1 for the correction", "known_error": "Seven anion vacancies' levels were 0.5 eV from measured ones on average."}, "notes": ["Charges from +3 to −3 were calculated, in a supercell of 60 atoms whose images lie 9.5 Å apart. There, at one mean-value k-point, away from Γ, VASP relaxed 13 defect structures with PBEsol, and then, with r²SCAN, the best at each charge that the defect held. A relaxation stops, often at its first step in the second functional, once it is predicted to gain under 4 meV more in the first or 8 meV in the second, and that gain is counted. One that runs out of steps may have up to 50 meV left. The size correction (after Kumagai and Oba) uses a static permittivity of 6.1 to 12.1 by axis.", "Only the nearest neighbours are listed, so longer bonds may be left out.", "The remaining notes are on the crystal's structure and ground state.", "The gap in r²SCAN is typically 20 to 30% too narrow, by our tests."], "caution": "Some of these results are doubtful; see the notes after them.", "values": {"host_band_gap_eV": 5.08, "stable_charges": null, "transition_levels": [{"charges": "+1/0", "above_valence_band_eV": 4.06, "below_conduction_band_eV": 1.02}, {"charges": "0/-2", "above_valence_band_eV": null, "below_conduction_band_eV": null}, {"charges": "-2/-3", "above_valence_band_eV": null, "below_conduction_band_eV": null}]}, "structure": {"cell": {"a": 3.264, "c": 14.125}, "sites": [["Mg", "3a", 0, 0, 0], ["C", "3b", 0, 0, 0.5], ["N", "6c", 0, 0, 0.4134]], "relaxed_in": "r²SCAN", "starting_structure": "a calculated one from the Materials Project"}, "ground_state": {"method": "r²SCAN", "program": "our DFT code", "energy_above_hull_meV_per_atom": 0, "magnetic_order": "none"}, "notes_on_the_results": {"notes": ["VASP then ran HSE06 on five of the defect's structures and on the perfect cell, with the atoms held. Those are the states that were stable in r²SCAN or might become so, and the hybrid hasn't tested any other charge. The valence-band top is the perfect cell's highest level, moved by r²SCAN's step from its k-point to the true top, and the gap of 5.1 eV is HSE06's by our DFT code.", "The study in r²SCAN has these doubts. At a charge of −2, but for the move of the conduction-band bottom to HSE06's, electrons are bound hardly more deeply than in the perfect crystal, if at all, and may lie on the host. So that charge isn't counted. Whether a charge more negative than 0 is stable isn't known, since that turns on an energy that this method can't give. The hybrid ran only on its structures, so a level beside a charge of −2 isn't settled here either.", "At a charge of −1 it was run only without spin, between two states that have spin. So a lower state there may have been missed, and the level that skips it isn't settled.", "As the Fermi level rises through the gap, the defect's charge seems to go from +1 to 0, then −2, then −3. (+1/0) lies 4.06 eV above the valence-band top and 1.02 eV below the conduction-band bottom. (0/−2) isn't settled, and came out 4.44 eV above the valence-band top and 0.64 eV below the conduction-band bottom. It takes more than one electron at once (negative U), and there the charge −1 lies 0.13 eV higher. (−2/−3) isn't settled, and came out 5.03 eV above the valence-band top and 0.06 eV below the conduction-band bottom.", "Counting from the valence-band top, the study from r²SCAN's energies, in the same gap, has (+1/0) at 3.96 eV; (0/−2) at 4.47 eV. Not all of that study's levels are settled.", "At a charge of +1, its nearest C (at first 1.22 Å away) moves about 0.4 Å inwards. At a charge of 0, with one unpaired electron and 65% of the atoms' spin on one C and one N, its nearest C (at first 1.22 Å away) moves about 0.2 Å inwards. At a charge of −2, with one unpaired electron and 63% of the atoms' spin on one C and one N, its nearest C (at first 1.22 Å away) moves about 0.25 Å outwards. At a charge of −3, one C atom nearby moves 1.2 Å, and then has 1 N at 1.44 Å and 2 C at 1.64 Å, while 2 other C atoms move 0.6 to 0.7 Å towards the site.", "That near the conduction-band bottom, and at so high a charge, (−2/−3) may not lie in the gap at all, given the error of the correction for the cell's size.", "HSE06 often makes so wide a gap too narrow, by a few tenths of an eV or, in the widest, by over 2 eV, so levels may lie further from one edge or both than is given, and one just inside the true gap may be missed.", "The remaining notes are on the crystal's structure and ground state.", "Learned potentials relaxed some other structures of this formula and put them higher, and DFT didn't calculate them, so one may still be lower."]}, "run_times": {"this_property": ["Our DFT code, r²SCAN single point (4 atoms, 196 k-points): 2 s on 4 vCPUs (AMD EPYC).", "Our DFT code, HSE06 single point with band energies (4 atoms, 108 k-points, bands at 3 k-points): 5 s on 16 vCPUs (AMD EPYC).", "Our DFT code, r²SCAN single point with band energies (4 atoms, 392 k-points, bands at 4 k-points): 2 s on 4 vCPUs (AMD EPYC).", "Our DFT code, r²SCAN DFPT Γ-point phonons, permittivity and Born charges with their ground state (4 atoms, 196 k-points, 196-point k-mesh for the density and further k-points of its own for the field's response): 5 s on 4 vCPUs (AMD EPYC).", "pydefect, finite-size charge corrections, 18 runs: 1 to 3 s each on 4 vCPUs (AMD EPYC), summing to 37 s.", "Its runs, timed or not, include those on the perfect crystal, and the semilocal search for the defect's structures."]}}